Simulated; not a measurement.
{"formula": "RaB2H6", "space_group": "R3m", "property": "electric field gradients and quadrupole couplings", "method": {"name": "r²SCAN+rVV10", "program": "dft", "known_error": "In our tests on 74 crystals, 83 quadrupole couplings of various elements lay typically 10% from the measured ones, and within 25% four times in five, though small ones can be far off."}, "notes": ["The gradients are for atoms at rest. Vzz is the tensor's principal value of largest size. A coupling is the size of eQVzz/h, for the isotope's tabulated quadrupole moment Q (Stone, IAEA, INDC(NDS)-0833, 2021). A site's number counts its element's sites in the structure's order.", "We haven't compared a gradient at Ra with measurement, so the known error doesn't cover it.", "Our tests had no ²H.", "The values leave out spin–orbit coupling.", "The remaining notes are on the crystal's structure and ground state.", "Nearly all the compounds of Ra from which the hull is built are copies of like elements' compounds, so a missing competing phase is likelier than usual.", "The gap in r²SCAN+rVV10 is typically 20 to 30% too narrow, by our tests."], "values": {"sites": {"Ra": {"Vzz_1e21_V_per_m2": 16.1, "asymmetry": 0.0}, "B1": {"Vzz_1e21_V_per_m2": -0.54, "asymmetry": 0.0, "Vzz_axis": "along c", "isotope": "11B", "quadrupole_coupling_size_MHz": 0.528, "highest_NQR_line_MHz": 0.264}, "B2": {"Vzz_1e21_V_per_m2": -0.76, "asymmetry": 0.0, "Vzz_axis": "along c", "isotope": "11B", "quadrupole_coupling_size_MHz": 0.748, "highest_NQR_line_MHz": 0.374}, "H1": {"Vzz_1e21_V_per_m2": 1.66, "asymmetry": 0.13, "isotope": "2H", "quadrupole_coupling_size_MHz": 0.115, "highest_NQR_line_MHz": 0.09}, "H2": {"Vzz_1e21_V_per_m2": 1.67, "asymmetry": 0.06, "isotope": "2H", "quadrupole_coupling_size_MHz": 0.115, "highest_NQR_line_MHz": 0.088}}}, "structure": {"cell": {"a": 5.067, "c": 14.058}, "sites": [["Ra", "3a", 0, 0, 0], ["B", "3a", 0, 0, 0.2583], ["B", "3a", 0, 0, 0.3859], ["H", "9b", 0.129, 0.871, 0.4214], ["H", "9b", 0.1296, 0.8704, 0.2245]], "relaxed_in": "r²SCAN+rVV10", "starting_structure": "a guess, made by putting other elements into another crystal's structure, with its cell estimated from like compounds, by learned potentials and a fit to DFT's volumes"}, "ground_state": {"method": "r²SCAN+rVV10", "program": "dft", "energy_above_hull_meV_per_atom": 32, "magnetic_order": "none"}, "notes_on_the_results": {"notes": ["By Löwdin's projections, B1's p orbital along the axis of Vzz holds 0.96 electrons, and the two across it 0.93 each on average; B2's p orbital along the axis of Vzz holds 0.94 electrons, and the two across it 0.90 each on average. These counts move charge from anions to cations, so they compare only between sites with like neighbours, and to about 0.03 electron. In our tests an imbalance of under 0.2 electron followed the gradient poorly."]}, "run_times": {"this_property": ["r²SCAN+rVV10 single point with electric field gradients (9 atoms, 432 k-points): 19 s on 4 vCPUs (Intel Xeon).", "r²SCAN+rVV10 single point (9 atoms, 432 k-points): 25 s on 4 vCPUs (Intel Xeon).", "Together these used 2.9 vCPU-minutes."]}}